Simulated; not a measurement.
{"formula": "Na2ZnPo2", "space_group": "Ibam", "property": "refractive index and optical absorption", "method": {"name": "r²SCAN with spin–orbit coupling, by independent particles, with the shift that would give HSE06's gap without the coupling, and without excitons, local fields or phonons", "program": "dft", "known_error": "In our tests it missed 15 measured gaps of compounds of Tl, Pb or Bi by 0.4 eV on average, mostly too low, and eight refractive indices were 4% too high."}, "notes": ["Each transition is smeared by 0.1 eV, which limits how well an onset is placed.", "The remaining notes are on the crystal's structure and ground state.", "Nearly all the compounds of Po from which the hull is built are copies of like elements' compounds, so a missing competing phase is likelier than usual.", "Without spin–orbit coupling, the gap in r²SCAN+rVV10 of a compound of Pb, Bi or Po can be far wider than the real one, as it is in PbTe and Bi₂Te₃.", "With spin–orbit coupling a gap in r²SCAN+rVV10 is usually too narrow, so it needn't be nearer the real one than the gap without."], "values": {"refractive_index_at_long_wavelengths": 2.87, "electronic_permittivity": 8.22, "refractive_index_at_589_nm": 3.29, "refractive_index_at_589_nm_by_polarisation": {"along a": 3.1, "along b": 3.29, "along c": 3.48}, "birefringence_at_long_wavelengths": 0.171, "birefringence_at_589_nm": 0.384, "abbe_number": null, "onset_of_direct_absorption_at_1_per_μm_eV": 1.05, "onset_above_band_gap_eV": 0.19, "onset_of_direct_absorption_at_10_per_μm_eV": 1.88, "direct_absorption_at_589_nm_per_μm": 13, "efficiency_of_an_ideal_solar_cell_0.5_μm_thick_by_direct_absorption_percent": 24.9}, "structure": {"cell": {"a": 6.992, "b": 12.949, "c": 6.672}, "sites": [["Na", "8j", 0.1789, 0.3718, 0], ["Zn", "4a", 0, 0, 0.25], ["Po", "8j", 0.2165, 0.1239, 0]], "relaxed_in": "r²SCAN+rVV10", "starting_structure": "a calculated one, made by putting other elements into a structure from the Materials Project or the Crystallography Open Database, with its cell estimated from like compounds, by learned potentials and a fit to DFT's volumes"}, "ground_state": {"method": "r²SCAN+rVV10", "program": "dft", "energy_above_hull_meV_per_atom": 0, "magnetic_order": "none"}, "notes_on_the_results": {"notes": ["Every transition is moved up by 0.09 eV, which without the coupling would make the least direct gap 1.58 eV, as in HSE06. The coupling narrows r²SCAN's least direct gap by 0.72 eV, to 0.77 eV, which the shift makes 0.86 eV. It narrows r²SCAN's band gap by 0.72 eV, and the same change turns the 1.58 eV in HSE06 into 0.86 eV.", "The polarisations' onsets lie close together: their spread, from where one reaches 1 per μm to where all do, is 0.01 eV.", "Up to 8 eV, the mean ε₂, smoothed by 0.1 eV, has peaks of 6.9 at 2.8 eV and 9.9 at 4.3 eV.", "Light of 589 nm lies above the direct gap, so the index there is the real part of a complex one, which we haven't tested and which can change fast with the wavelength. The mean index doesn't rise from 656 nm to 486, where it is 3.23 and 3.21, so it has no Abbe number.", "Sunlight (AM1.5G) offers 52.1 mA/cm² above the band gap of 0.86 eV, of which a film 500 nm thick on a mirror, with no reflection at its front, absorbs 47.1. With only the radiative loss of a perfect absorber with that gap, a film's efficiency would be 24.9%.", "Without the coupling, by the same functional and shift, absorption would reach 1 per μm at 1.69 eV, which is 0.11 eV above its band gap of 1.58 eV; at 589 nm the absorption would be 4.2 per μm and the index 3.25; a film's efficiency would be 27.7%."]}, "run_times": {"this_property": ["r²SCAN single point, 2 runs (10 atoms): 25 s (32 k-points) and 34 s (128 k-points) on 4 vCPUs (Intel Xeon).", "r²SCAN single point with band energies, 2 runs (10 atoms, 32 k-points): 8 s (bands at 4 k-points) and 54 s (bands at 57 k-points) on 4 vCPUs.", "HSE06 single point with band energies (10 atoms, 4×4×4 k-mesh, bands at 1 k-point): 32 s on 16 vCPUs (AMD EPYC).", "r²SCAN+SOC single point with band energies (10 atoms, 32 k-points, with a search for the band edges over many further k-points): 4.0 min on 16 vCPUs (Intel Xeon).", "r²SCAN+SOC single point with independent-particle optics (10 atoms, 75 k-points, 2,025-point k-mesh for the optics, 108 empty bands): 18 min on 32 vCPUs (AMD EPYC).", "r²SCAN single point with independent-particle optics (10 atoms, 75 k-points, 2,025-point k-mesh for the optics, 54 empty bands): 2.4 min on 16 vCPUs (AMD EPYC).", "r²SCAN single point with independent-particle optics (10 atoms, 72 k-points, 54 empty bands, k·p interpolation between the k-points): 12 min on 4 vCPUs (Intel Xeon).", "Together these used 12 vCPU-hours."]}}